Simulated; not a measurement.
{"formula": "Ba2IrGaN", "space_group": "P4/mmm", "property": "magnetic ground state among collinear orders", "method": {"name": "r²SCAN+rVV10", "program": "dft", "known_error": "On metals with no moment on V to Ni or in an f shell in our tests, it told rightly whether a magnet has a net moment or is an antiferromagnet in 4 of 7, gave moments to 7 of 18 that have no magnetic order, and made weak magnets' moments several times too large. Its competing phases and elements may have used any of our builds. Put on one zero, their energies agreed within 0.13 meV per atom in nine of ten, but about one magnetic run in fifty ended in another state."}, "notes": ["The moments are spins alone, and a site's is that within a sphere whose radius is about 0.4 of its atom's shortest bond.", "The values with spin–orbit coupling rest on a further run, with no atom moved and the spins started along c. All the others leave it out."], "caution": "Some of these results are doubtful; see the notes after them.", "structure": {"cell": {"a": 5.833, "c": 3.742}, "sites": [["Ba", "2e", 0, 0.5, 0.5], ["Ir", "1a", 0, 0, 0], ["Ga", "1c", 0.5, 0.5, 0], ["N", "1b", 0, 0, 0.5]], "relaxed_in": "r²SCAN+rVV10", "starting_structure": "a calculated one from the Alexandria database"}, "values": {"magnetic_order": "antiferromagnetic", "kind_of_order_is_decided_in_this_method": true, "net_moment_μB_per_formula_unit": 0.0, "site_moments_μB": {"Ga": [0.34, -0.34]}, "with_spin_orbit": {"sizes_of_spin_moments_μB": {"Ga": 0.22}}, "without_it_on_the_same_k_points": {"sizes_of_spin_moments_μB": {"Ga": 0.2}}, "list_of_orders": [{"order": "the ground state's order (spins opposed in none of the Ga–Ga pairs at 3.74 Å and half at 5.83 Å)", "energy_meV_per_magnetic_atom": -19.3}, {"order": "spins opposed in all of the Ga–Ga pairs at 3.74 Å and half at 5.83 Å", "energy_meV_per_magnetic_atom": -12.4}, {"order": "spins opposed in none of the Ga–Ga pairs at 3.74 Å and all at 5.83 Å", "energy_meV_per_magnetic_atom": -5.6}, {"order": "no moments", "energy_meV_per_magnetic_atom": 0}]}, "ground_state": {"method": "r²SCAN+rVV10", "program": "dft", "energy_above_hull_meV_per_atom": 122}, "notes_on_the_results": {"notes": ["By their coarse meshes of k-points, the list's energies can be several meV off.", "Spins are parallel out to 3.74 Å, and opposed in half of the Ga–Ga pairs at 5.83 Å and in half at 6.93 Å. The spins form alternating (100) layers, 5.8 Å apart. Only some starts reach its moments, and DFT often gives such a metal moments that the real one lacks, so this one's may not be real.", "This is the lowest state found from seven collinear starts. The list's distances and energies, per Ga, are from rougher runs with fewer k-points, on the structure relaxed from parallel spins. With the two compared states relaxed and with the full k-points, this state lies 23 meV per Ga below the state without moments."]}}